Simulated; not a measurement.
{"formula": "Eu2AuGe3", "space_group": "Fmmm", "property": "surface energy and work function", "of": {"face": "(0 1 0)", "termination": "half a plane of Eu, with AuGe3 at 2.20 Å beneath it as cut"}, "method": {"name": "r²SCAN on a slab", "program": "dft", "known_error": "In our r²SCAN tests on four faces of Fe and Ni, work functions were 0.25 to 1.0 eV too low, and Fe's mean surface energy matched measurement; other magnets' are untested."}, "notes": ["The slab was started in the crystal's magnetic order, and no other was tried at the face.", "The surface stress is rough: in our test on one face of a metal, it went from 0.8 to 1.9 N/m with the mesh and the thickness.", "The moments are sizes, for each element's outermost atoms, however deep those lie. Each is within a sphere whose radius is about 0.4 of its atom's shortest bond, so a change in that bond at the face changes the value by that alone.", "The cut leaves half of one plane on each side, and a face that ends in a whole plane can have very different values.", "The cut breaks 25.1 Eu–Ge (3.33 to 3.35 Å) and 12.5 Eu–Au (3.33 to 3.34 Å) bonds per nm², for the two new faces together.", "The slab is bare and stoichiometric. A learned potential (PET-OMat) chose its cut and starting positions, from which r²SCAN relaxed it, with its middle held. A reconstruction may have been missed, and no other thickness was tried.", "The values leave out spin–orbit coupling.", "The remaining notes are on the crystal's structure and ground state.", "r²SCAN puts Eu's filled 4f levels too high, which narrows the gap of a compound of divalent Eu or closes it, and its volume can be 5% too small.", "r²SCAN can choose the wrong magnetic order in a metal."], "caution": "The crystal's structure or ground state is in some doubt; see the notes after the results.", "structure": {"cell": {"a": 8.589, "b": 8.865, "c": 14.85}, "sites": [["Eu", "8f", 0.25, 0.25, 0.25], ["Eu", "8h", 0, 0.2466, 0], ["Au", "8i", 0, 0, 0.3335], ["Ge", "8i", 0, 0, 0.1648], ["Ge", "16n", 0.2483, 0, 0.0824]], "relaxed_in": "r²SCAN", "starting_structure": "a measured one from the Crystallography Open Database", "slab": {"atoms": 36, "thickness_A": 13.3, "surface_cell": {"a": 8.58, "b": 8.58, "gamma": 119.9}}}, "values": {"surface_energy_J_per_m2": 1.1, "work_function_eV": 2.24, "tensile_surface_stress_averaged_over_directions_N_per_m": -0.4, "outer_atoms_move_out_from_slab_middle_A": {"Eu": {"least": -0.31, "greatest": -0.21}}, "moment_within_spheres_of_topmost_atoms_μB": {"Eu": 6.9}, "their_moment_within_spheres_in_the_crystal_μB": {"Eu": 6.83}}, "ground_state": {"method": "r²SCAN", "program": "dft", "energy_above_hull_meV_per_atom": 0, "magnetic_order": "ferromagnetic", "kind_of_order_is_decided_in_this_method": false}, "notes_on_the_results": {"notes": ["Another cut of this face gives 1.15 J/m², as the mean of its two sides.", "The remaining notes are on the crystal's structure and ground state.", "The magnetic order is undecided, since the lowest states are too close to rank with confidence.", "Spin–orbit coupling takes the ground state's density of states at the Fermi level from 0.43 to 0.91 per eV per atom. So large a change may come from a sharp peak, and is then unreliable."]}, "run_times": {"this_property": ["The learned potential PET-OMat, first guess at the structure, which DFT may not use (12 atoms): 11 s on 4 vCPUs (AMD EPYC).", "The learned potential PET-OMat, screening and relaxations of candidate slabs, 3 runs (at most 96 atoms): from 70 s (1 face) to 7.1 min (13 faces) on 16 vCPUs, summing to 10 min.", "r²SCAN relaxation in a fixed cell, 6 runs (spin-polarised, cell with vacuum): from 2.6 min (24 atoms, 36 k-points, 5 steps) to 5.9 min (36 atoms, 25 k-points, 6 steps) on 16 vCPUs (Intel Xeon), summing to 23 min.", "r²SCAN single point, 10 runs (spin-polarised): from 30 s (12 atoms, 9×9×9 k-mesh) to 6.7 min (36 atoms, 49 k-points, cell with vacuum) on 16 vCPUs, summing to 36 min.", "Together these used 18 vCPU-hours.", "These runs were for 6 cuts of its faces together."]}}